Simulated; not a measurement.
{"formula": "CaAlTaO5", "space_group": "C2/c", "property": "phonon spectrum", "method": {"name": "harmonic phonons by finite displacements in r²SCAN", "program": "Our DFT code for the forces and phonopy 4.13 for the interpolation, with our own scripts for the force constants and sums", "known_error": "In our tests of r²SCAN, 11 of 136 crystals with a measured structure had an imaginary mode, and in 7 crystals whose lowest mode was at 20i to 73i cm⁻¹, VASP's lay within 9 cm⁻¹ of it."}, "notes": ["The force constants are from frozen waves at 6 distinct wavevectors, on a superlattice that is at least 11 Å across.", "The LO–TO splitting is from Born charges and ε∞ found by perturbation theory in our DFT code with r²SCAN.", "The zone's boundary is listed only where a wave doubles the cell.", "A negative frequency is an imaginary one.", "Wavevectors q are in the reciprocal axes of the conventional cell. After ≡ comes the shortest equivalent one.", "The values leave out spin–orbit coupling.", "The remaining notes are on the crystal's structure and ground state.", "In a wide-gap oxide of Ti, V, Nb, Ta, Mo or W, the gap in r²SCAN is typically 0 to 15% below the measured edge of absorption, by our tests."], "caution": "Some of these results are doubtful; see the notes after them.", "values": {"has_imaginary_modes": true, "most_imaginary_frequency_cm-1": -15, "most_imaginary_at": "q = (1, 0, 0) ≡ (0, 1, 0)", "highest_frequency_cm-1": 949, "optical_frequencies_at_gamma_cm-1": [44, 59, 94, 112, 132, 135, 158, 171, 204, 207, 218, 219, 243, 265, 271, 277, 280, 286, 286, 288, 301, 352, 360, 367, 394, 397, 443, 444, 466, 511, 514, 516, 518, 534, 558, 563, 700, 728, 729, 750, 759, 765, 811, 877, 945], "frequencies_at_zone_boundary_cm-1": {"q = (1, 0, 0) ≡ (0, 1, 0)": [-15, 25, 57, 92, 124, 127, 146, 176, 177, 179, 186, 197, 216, 232, 237, 239, 239, 257, 260, 263, 291, 321, 336, 337, 341, 345, 345, 379, 420, 438, 451, 484, 505, 514, 525, 545, 546, 558, 564, 719, 721, 748, 754, 762, 814, 823, 924, 934], "q = (1/2, 1/2, 0)": [15, 50, 74, 77, 96, 123, 130, 159, 161, 171, 181, 205, 207, 223, 227, 238, 240, 261, 265, 276, 293, 297, 317, 329, 340, 345, 361, 395, 427, 441, 450, 477, 505, 508, 522, 526, 560, 566, 570, 713, 730, 742, 757, 757, 813, 836, 902, 948], "q = (1, 0, 1/2) ≡ (0, 1, 1/2)": [48, 48, 111, 111, 117, 117, 148, 148, 175, 175, 206, 206, 218, 218, 230, 230, 256, 256, 277, 277, 305, 305, 327, 327, 340, 340, 389, 389, 434, 434, 460, 460, 477, 477, 528, 528, 565, 565, 683, 683, 734, 734, 757, 757, 815, 815, 927, 927], "q = (1/2, 1/2, 1/2)": [54, 54, 78, 91, 109, 125, 134, 141, 166, 182, 183, 193, 208, 229, 234, 247, 249, 258, 261, 286, 306, 308, 316, 324, 338, 366, 368, 371, 417, 429, 458, 465, 493, 503, 517, 538, 543, 588, 682, 699, 717, 741, 760, 761, 815, 817, 907, 942], "q = (0, 0, 1/2)": [59, 59, 69, 69, 101, 101, 132, 132, 171, 171, 197, 197, 211, 211, 236, 236, 252, 252, 269, 269, 301, 301, 336, 336, 349, 349, 380, 380, 409, 409, 485, 485, 493, 493, 513, 513, 553, 553, 707, 707, 720, 720, 759, 759, 834, 834, 924, 924]}, "dispersion_cm-1": {"(ζ, 0, 0)": {"ζ = 0": [0, 0, 0, 44, 60, 95, 112, 132, 135, 158, 171, 204, 212, 219, 232, 243, 265, 271, 277, 280, 287, 288, 300, 352, 360, 367, 394, 397, 414, 443, 447, 466, 511, 514, 516, 534, 536, 558, 566, 728, 729, 734, 750, 765, 811, 877, 892, 945], "ζ = 1/2*": [37, 48, 60, 89, 103, 116, 134, 160, 168, 174, 183, 211, 213, 222, 223, 227, 256, 261, 261, 277, 281, 293, 316, 325, 329, 366, 380, 402, 410, 435, 449, 474, 485, 514, 526, 534, 557, 564, 570, 717, 734, 736, 748, 771, 817, 830, 910, 941], "ζ = 1": [-15, 25, 57, 92, 124, 127, 146, 176, 177, 179, 186, 197, 216, 232, 237, 239, 239, 257, 260, 263, 291, 321, 336, 337, 341, 345, 345, 379, 420, 438, 451, 484, 505, 514, 525, 545, 546, 558, 564, 719, 721, 748, 754, 762, 814, 823, 924, 934]}, "(0, ζ, 0)": {"ζ = 0": [0, 0, 0, 44, 59, 94, 112, 132, 135, 158, 171, 204, 207, 218, 219, 247, 265, 277, 279, 280, 286, 287, 301, 308, 352, 360, 393, 394, 443, 444, 457, 505, 511, 514, 516, 518, 534, 558, 563, 700, 729, 750, 759, 765, 807, 877, 882, 945], "ζ = 1/2*": [-35, 37, 53, 78, 111, 116, 133, 149, 158, 167, 184, 196, 209, 213, 225, 225, 258, 265, 274, 277, 285, 311, 314, 324, 346, 363, 368, 381, 435, 442, 456, 475, 503, 513, 533, 534, 551, 553, 565, 707, 727, 749, 755, 762, 802, 853, 913, 939], "ζ = 1": [-15, 25, 57, 92, 124, 127, 146, 176, 177, 179, 186, 197, 216, 232, 237, 239, 239, 257, 260, 263, 291, 321, 336, 337, 341, 345, 345, 379, 420, 438, 451, 484, 505, 514, 525, 545, 546, 558, 564, 719, 721, 748, 754, 762, 814, 823, 924, 934]}, "(0, 0, ζ)": {"ζ = 0": [0, 0, 0, 44, 67, 103, 112, 135, 158, 171, 179, 204, 207, 219, 243, 244, 265, 271, 277, 280, 287, 288, 300, 347, 352, 360, 367, 394, 397, 443, 464, 466, 511, 514, 516, 520, 534, 558, 686, 706, 728, 729, 750, 765, 811, 877, 879, 945], "ζ = 1/4*": [37, 47, 52, 73, 80, 97, 108, 145, 159, 174, 193, 193, 209, 216, 240, 244, 260, 261, 267, 272, 293, 298, 311, 347, 354, 362, 362, 386, 402, 430, 471, 474, 504, 507, 514, 515, 544, 557, 693, 710, 720, 727, 754, 763, 818, 854, 902, 940], "ζ = 1/2": [59, 59, 69, 69, 101, 101, 132, 132, 171, 171, 197, 197, 211, 211, 236, 236, 252, 252, 269, 269, 301, 301, 336, 336, 349, 349, 380, 380, 409, 409, 485, 485, 493, 493, 513, 513, 553, 553, 707, 707, 720, 720, 759, 759, 834, 834, 924, 924]}}, "density_of_states": {"bin_width_cm-1": 50, "percent_of_modes": [2, 6, 7, 8, 10, 10, 9, 6, 5, 6, 7, 4, 1, 1, 6, 4, 4, 0, 4], "percent_imaginary": 0.2}, "mean_frequency_cm-1": null, "zero_point_energy_meV_per_atom": null, "vibrational_entropy_J_per_K_mol_atoms": null, "isochoric_heat_capacity_J_per_K_mol_atoms": null}, "structure": {"cell": {"a": 6.719, "b": 8.939, "c": 7.368, "beta": 114.4}, "sites": [["Ca", "4e", 0, 0.3325, 0.25], ["Al", "4e", 0, 0.6835, 0.25], ["Ta", "4a", 0, 0, 0], ["O", "4e", 0, 0.0744, 0.25], ["O", "8f", 0.1037, 0.2038, 0.6128], ["O", "8f", 0.1913, 0.4419, 0.9127]], "relaxed_in": "r²SCAN", "starting_structure": "a calculated one from the Materials Project"}, "ground_state": {"method": "r²SCAN", "program": "our DFT code", "energy_above_hull_meV_per_atom": 7, "magnetic_order": "none"}, "notes_on_the_results": {"notes": ["There are imaginary modes at 1 of the 6 wavevectors that were calculated. The lowest calculated mode is 15i cm⁻¹ at the zone-boundary point q = (1, 0, 0) ≡ (0, 1, 0). It has 62% of its kinetic energy on Ca and 29% on Ta. Ca moves furthest. So the crystal would probably distort at 0 K, unless zero-point motion prevents it. Heat can make such a structure stable, which harmonic phonons can't show. The interpolation between the waves goes down to 35i cm⁻¹, which may be its own error.", "The optical frequencies at Γ are without the shift of the longitudinal modes, which takes none above the highest.", "The sums over the modes don't count as values, since they need every mode to be real. With every imaginary mode, which is 0.2% of all, taken as a real one of the same size, the sums over the zone give a mean frequency of 394 cm⁻¹, a zero-point energy of 73.2 meV per atom, and at 298 K an entropy of 19.0 and a heat capacity of 18.2 J/(K·mol of atoms). The lowest gap in the spectrum runs from 773 to 802 cm⁻¹.", "The dispersion's lines are in the reciprocal axes of the conventional cell, and run from Γ up to the wave that doubles the primitive cell. A point with * is interpolated, which is least sure for the lowest branches, and can make a real mode imaginary. At ζ = 0 the longitudinal modes have their shift for that direction. A mode with * that lies below the lowest calculated one may be the interpolation's own error. Here the interpolation may well make the lowest modes too soft."]}, "run_times": {"this_property": ["Our DFT code, r²SCAN single point, 31 runs (16 atoms, 4×4×4 k-mesh): 13 to 20 s each on 4 vCPUs (AMD EPYC), summing to 9.2 min.", "Our DFT code, r²SCAN single point, 91 runs (32 atoms, 32 k-points): 8 to 18 s each on 16 vCPUs (AMD EPYC), summing to 18 min.", "Our DFT code, r²SCAN DFPT permittivity and Born charges with their ground state (16 atoms, 48 k-points, further k-points of its own for the field's response): 12 s on 16 vCPUs (AMD EPYC).", "phonopy, phonon spectrum and thermal properties from given force constants (16 atoms): 11 s on 4 vCPUs (Intel Xeon).", "phonopy, phonon density of states from given force constants (16 atoms): 5 s on 4 vCPUs (Intel Xeon).", "phonopy, phonon dispersion from given force constants (16 atoms): 1 s on 4 vCPUs (Intel Xeon).", "Together these used 5.6 vCPU-hours."]}}